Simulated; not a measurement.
{"formula": "NaSrCmWO6", "space_group": "F-43m", "property": "relaxed structure and formation energy", "method": {"name": "r²SCAN", "program": "dft", "known_error": "On compounds of Pa to Cm in our tests, with or without rVV10, it missed over 50 measured formation enthalpies by 0.07 to 0.08 eV per atom and 147 volumes by 2.2% on average."}, "notes": ["DFT took every step of the relaxation. No distortion of lower symmetry was looked for, except any that an order of spins or orbitals brings, so the crystal may be unstable against one.", "The values with spin–orbit coupling rest on a further run, with no atom moved and the spins started along c. All the others leave it out. With Pa to Cm we haven't tested the coupling's effect on the formation energy against measurement, and it can differ much between functionals and between programs.", "The hull is built from a list of measured and predicted phases of these elements, in the same method. Most of those were relaxed by a learned potential and then loosely by DFT, which in a few left the potential's cell as it was.", "In our tests the cohesive energies of 22 transition metals missed by 0.4 eV per atom on average, and a compound carries its elements' errors in proportion.", "In our tests the cohesive energies of Th to Cm missed by up to 1 eV per atom.", "The density takes Cm's mass number as 247.", "Nearly all the compounds of Cm from which the hull is built are copies of like elements' compounds, so a missing competing phase is likelier than usual.", "Curium has no stable isotope, so this crystal is radioactive.", "Its gap is called direct or indirect in the zone of the magnetic cell, which is twice as large as the crystal's primitive cell and folds its bands.", "The gap in r²SCAN is typically 20 to 30% too narrow, by our tests.", "With spin–orbit coupling a gap in r²SCAN is usually too narrow, so it needn't be nearer the real one than the gap without.", "r²SCAN can choose the wrong magnetic order, or give one to a crystal that really has none."], "caution": "Some of these results are doubtful; see the notes after them.", "values": {"formation_energy_eV_per_atom": -2.673, "energy_above_hull_meV_per_atom": 208, "cohesive_energy_eV_per_atom": 5.84, "band_gap_eV": 2.76, "gap_is_direct": false, "least_direct_gap_eV": 2.86, "density_g_per_cm3": 8.22, "volume_Å3_per_atom": 12.87, "magnetic_order": "antiferromagnetic", "kind_of_order_is_decided_in_this_method": false, "net_moment_μB_per_formula_unit": 0.0, "formation_energy_with_spin_orbit_eV_per_atom": -2.655, "band_gap_with_spin_orbit_eV": 2.58, "dimensions_of_bonding": 3, "is_polar": false, "nearest_neighbours_Å": {"W–O": 1.9, "Na–O": 2.11, "Cm–O": 2.84, "Sr–O": 2.84}, "neighbours": {"Na": "6 O at 2.11 Å [NaO₆ octahedron]", "Sr": "12 O at 2.84 Å [SrO₁₂ cuboctahedron]", "Cm": "12 O at 2.84 Å [CmO₁₂ cuboctahedron]", "W": "6 O at 1.90 Å [WO₆ octahedron]", "O": "1 W at 1.90 Å, 1 Na at 2.11 Å, 2 Sr at 2.84 Å and 2 Cm at 2.84 Å"}, "shortest_distances_of_other_pairs_Å": {"Na–Sr": 3.47, "Na–Cm": 3.47, "Sr–W": 3.47, "Cm–W": 3.47}, "lowest_mixture_of_other_formulas": [{"formula": "Sr2WO5", "space_group": "C2/m", "share_of_atoms": 0.4, "formation_energy_eV_per_atom": -2.97, "structure_is_from": "our own calculations"}, {"formula": "Na2WO4", "space_group": "Fd-3m", "share_of_atoms": 0.35, "formation_energy_eV_per_atom": -2.339, "structure_is_from": "the Materials Project"}, {"formula": "Cm2O3", "space_group": "Ia-3", "share_of_atoms": 0.25, "formation_energy_eV_per_atom": -3.499, "structure_is_by_analogy": true}], "energy_above_that_mixture_meV_per_atom": 208}, "structure": {"cell": {"a": 8.015}, "sites": [["Na", "4a", 0, 0, 0], ["Sr", "4c", 0.25, 0.25, 0.25], ["Cm", "4d", 0.75, 0.75, 0.75], ["W", "4b", 0.5, 0.5, 0.5], ["O", "24f", 0.2632, 0, 0]], "relaxed_in": "r²SCAN", "before_relaxation": {"source": "a guess, made by putting other elements into another crystal's structure, with its cell estimated from like compounds, by learned potentials and a fit to DFT's volumes", "space_group": "F-43m", "cell": {"a": 8.014}, "sites": [["Na", "4a", 0, 0, 0], ["Sr", "4c", 0.25, 0.25, 0.25], ["Cm", "4d", 0.75, 0.75, 0.75], ["W", "4b", 0.5, 0.5, 0.5], ["O", "24f", 0.2628, 0, 0]]}}, "notes_on_the_results": {"notes": ["The lowest orders that were compared lie within 1 meV per magnetic atom of each other, so in this method the crystal would order only below about 10 K, if at all, unless other pairs of spins couple more strongly.", "Through its 6 O, Na shares faces with 4 Sr and 4 Cm, and corners with 6 W. Through its 12 O, Sr shares faces with 4 Na, 6 Cm and 4 W, and corners with 12 Sr. Through its 12 O, Cm shares faces with 4 Na, 6 Sr and 4 W, and corners with 12 Cm. Through its 6 O, W shares faces with 4 Sr and 4 Cm, and corners with 6 Na.", "The formation energy is relative to bcc Na, fcc Sr (ferromagnetic in r²SCAN, unlike the real metal; the moments lower that metal by about 8 meV per Sr atom), antiferromagnetic distorted double hcp Cm, bcc W and O₂ molecules.", "Another structure of this formula, one built by analogy with a form of NaSrNdWO₆, in space group Pnnn, lies 155 meV per atom below the crystal. That structure has a formation energy of −2.828 eV per atom and 13.9 Å³ per atom, and is listed with 40 atoms in its primitive cell. On its own mesh of k-points, that structure's gap is 1.9 eV in r²SCAN (a full calculation may find another magnetic order, and a gap that differs by about 1 eV).", "The relaxed crystal is itself among the listed phases, one built by analogy with a form of NaSrNdWO₆.", "The magnetic order is undecided, since the lowest states are too close to rank with confidence.", "The gap depends on the order: in r²SCAN and on the same k-points, another state, with a net moment of 7.0 μB per formula unit, has a gap that is 0.08 eV narrower."]}, "run_times": {"relaxation_and_ground_state": ["r²SCAN single point, 6 runs (spin-polarised): from 15 s (10 atoms, 4×4×4 k-mesh, light settings) to 38 s (10 atoms, 432 k-points) on 4 vCPUs (Intel Xeon), summing to 2.5 min.", "r²SCAN single point (20 atoms, 216 k-points, spin-polarised): 57 s on 16 vCPUs (Intel Xeon).", "r²SCAN relaxation (10 atoms, 4×4×4 k-mesh, spin-polarised, 4 steps): 50 s on 4 vCPUs (Intel Xeon).", "r²SCAN single point with band energies, 2 runs (20 atoms, 216 k-points, spin-polarised): 75 s (bands at 43 k-points) and 81 s (bands at 6 k-points) on 16 vCPUs (Intel Xeon).", "r²SCAN single point with band energies (20 atoms, 36 k-points, bands at 11 k-points, spin-polarised): 79 s on 4 vCPUs (Intel Xeon).", "r²SCAN+SOC single point with band energies, 2 runs (20 atoms, 36 k-points): 2.0 min (bands at 11 k-points) and 6.5 min (with a search for the band edges over many further k-points) on 16 vCPUs (Intel Xeon).", "Together these used 3.5 vCPU-hours."]}}